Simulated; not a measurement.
{"formula": "Y5NbN6", "space_group": "C2/m", "property": "relaxed structure and formation energy", "method": {"name": "r²SCAN", "program": "dft", "known_error": "On compounds other than oxides and halides in our tests, it missed measured formation enthalpies by 0.06 eV per atom and volumes by 1.6% on average. Its competing phases and elements may have used any of our builds. Put on one zero, their energies agreed within 0.13 meV per atom in nine of ten, but about one magnetic run in fifty ended in another state."}, "notes": ["A learned potential took the relaxation's first steps, and DFT finished it. No distortion of lower symmetry was looked for, except any that an order of spins or orbitals brings, so the crystal may be unstable against one.", "The hull is built from a list of measured and predicted phases of these elements, in the same method. Most of those were relaxed by a learned potential and then loosely by DFT, which in a few left the potential's cell as it was.", "In our tests the cohesive energies of 22 transition metals missed by 0.4 eV per atom on average, and a compound carries its elements' errors in proportion.", "The states at the Fermi level are averaged over about 0.1 eV.", "A label such as Y1 counts that element's sites, in the structure's order.", "The formation energy is relative to hcp Y (ferromagnetic in r²SCAN, unlike the real metal; the moments lower that metal by about 40 meV per Y atom), bcc Nb and N₂ molecules.", "Our list of phases has no other structure of this formula, so none was compared."], "values": {"formation_energy_eV_per_atom": -1.811, "energy_above_hull_meV_per_atom": 45, "cohesive_energy_eV_per_atom": 6.46, "band_gap_eV": 0.0, "states_at_fermi_level_per_eV_per_atom": 0.23, "unenhanced_sommerfeld_coefficient_mJ_per_K2_per_mol_of_atoms": 0.55, "density_g_per_cm3": 6.28, "volume_Å3_per_atom": 13.7, "magnetic_order": "none", "dimensions_of_bonding": 3, "is_polar": false, "nearest_neighbours_Å": {"Nb–N": 2.25, "Y–N": 2.38}, "neighbours": {"Y1": "6 N (4 at 2.39 and 2 at 2.52 Å), 10 Y (8 at 3.38 and 2 at 3.39 Å) and 2 Nb at 3.38 Å [YN₆ octahedron, angles 83 to 97°]", "Y2": "6 N (2 at 2.38, 2 at 2.39 and 2 at 2.54 Å), 10 Y (1 at 3.36, 4 at 3.38 and 5 at 3.39 Å) and 2 Nb at 3.38 Å [YN₆ octahedron, angles 84 to 93°]", "Y3": "6 N (4 at 2.40 and 2 at 2.41 Å), 9 Y (5 at 3.38 and 4 at 3.39 Å) and 3 Nb (1 at 3.38 and 2 at 3.39 Å) [YN₆ octahedron, angles 83 to 93°]", "Nb": "6 N (4 at 2.25 and 2 at 2.27 Å) and 12 Y (8 at 3.38 and 4 at 3.39 Å) [NbN₆ octahedron]", "N1": "1 Nb at 2.27 Å and 5 Y (2 at 2.38, 2 at 2.41 and 1 at 2.52 Å)", "N2": "1 Nb at 2.25 Å and 5 Y (2 at 2.39, 2 at 2.40 and 1 at 2.54 Å)"}, "lowest_mixture_of_other_formulas": [{"formula": "YN", "space_group": "Fm-3m", "share_of_atoms": 0.667, "formation_energy_eV_per_atom": -1.959, "structure_is_from": "the Materials Project"}, {"formula": "YNbN2", "space_group": "P6_3/mmc", "share_of_atoms": 0.333, "formation_energy_eV_per_atom": -1.649, "structure_is_from": "our own calculations"}], "energy_above_that_mixture_meV_per_atom": 45}, "structure": {"cell": {"a": 5.866, "b": 10.145, "c": 5.861, "beta": 109.49}, "sites": [["Y", "2a", 0, 0, 0], ["Y", "4g", 0, 0.3342, 0], ["Y", "4h", 0, 0.1666, 0.5], ["Nb", "2d", 0, 0.5, 0.5], ["N", "4i", 0.2655, 0, 0.7397], ["N", "8j", 0.2357, 0.3434, 0.7366]], "relaxed_in": "r²SCAN", "before_relaxation": {"source": "a calculated one from the Alexandria database", "space_group": "C2/m", "cell": {"a": 5.902, "b": 10.205, "c": 5.89, "beta": 109.53}, "sites": [["Y", "2a", 0, 0, 0], ["Y", "4g", 0, 0.3341, 0], ["Y", "4h", 0, 0.1668, 0.5], ["Nb", "2d", 0, 0.5, 0.5], ["N", "4i", 0.2643, 0, 0.7401], ["N", "8j", 0.2367, 0.3427, 0.7372]]}}, "notes_on_the_results": {"notes": ["Through their 6 N, Y1 and Y2 each share edges with 10 Y and 2 Nb, and corners with 4 Y (Y–N–Y 173 to 174°) and 2 Nb. Through its 6 N, Y3 shares edges with 9 Y and 3 Nb, and corners with 6 Y (Y–N–Y 173 to 174°). Through its 6 N, Nb shares edges with 12 Y, and corners with 6 Y.", "No lower state came from starting with parallel or opposed spins."]}, "run_times": {"relaxation_and_ground_state": ["The learned potential PET-MAD, first guess at the structure, which DFT may not use (12 atoms): 12 s on 4 vCPUs (AMD EPYC).", "r²SCAN single point, 3 runs (12 atoms): from 17 s (6×6×6 k-mesh, light settings) to 24 s (4×4×4 k-mesh, spin-polarised) on 4 vCPUs (Intel Xeon), summing to 58 s.", "r²SCAN single point, 9 runs: from 5 s (12 atoms, 6×6×6 k-mesh, spin-polarised, light settings) to 28 s (24 atoms, 108 k-points, spin-polarised, light settings) on 16 vCPUs, summing to 1.7 min.", "r²SCAN relaxation (12 atoms, 294 k-points, 5 steps): 31 s on 16 vCPUs (Intel Xeon).", "r²SCAN single point with band energies (12 atoms, 256 k-points, bands at 402 k-points): 40 s on 16 vCPUs (Intel Xeon).", "Together these used 51 vCPU-minutes."]}}